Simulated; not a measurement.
{"material": "A free film of rutile (P4₂/mnm) TiO2 with (100) faces, 6 layers of cations thick, in a 2×2 cell, at its crystal's own lattice, with 3 × (H2O taken up) on each face of the cell", "series": ["A free film of rutile (P4₂/mnm) TiO2 with (100) faces, 6 layers of cations thick, in a 2×2 cell, at its crystal's own lattice, with n × (H2O taken up) on each face of the cell. What changes is the number n.", "A free film of rutile (P4₂/mnm) TiO2 with (100) faces, 6 layers of cations thick, in a 2×2 cell, at its crystal's own lattice, with both faces ended alike. What changes is the ending.", "A free film of a compound in the phase rutile (P4₂/mnm) with (100) faces, 6 layers of cations thick, in a 2×2 cell, at its crystal's own lattice, with 3 × (H2O taken up) on each face of the cell. What changes is the compound."], "method": "Plane-wave PAW DFT in VASP 6.6.1, with static nuclei and a 600 eV cutoff, on a neutral periodic film of Ti24O54H12 with 14 Å of vacuum and a dipole correction. It was cut from the crystal's r²SCAN+rVV10 structure (indexed on a cell of 4.584, 4.584 and 2.951 Å at 90.0°, 90.0° and 90.0°), with a face of 5.901 × 9.168 Å at 90.0°. Energies are on a 2×1 k-mesh that is shifted off Γ. Levels are on a 2×2 one with Γ, which can miss a band's edge, and so are HSE06's energies, as differences from r²SCAN+rVV10's. One-shot HSE06 is HSE06's energy and levels on r²SCAN+rVV10's orbitals, without self-consistency. There is no vibrational energy, substrate or electrode. The learned potential PET-MAD, with an electrostatic term of ours, relaxed 1027 arrangements of a face on 1 cut of the crystal, with the inside held, and then 48 whole films. It also relaxed 3 starts made from the forms that like films take at another thickness or strain, in a smaller cell or in a like compound. With steps from PET-MAD, r²SCAN+rVV10 relaxed 6 structures, and this is the lowest that keeps the phase. The others ended +0.05, +0.09, +0.34, +0.40 and +0.41 eV from it. No larger cell was searched, and no other phase unless this film or a like one fell into it. Its cations were cut only as they can be in the face's smallest cell. Every atom was free, with no symmetry. The other functionals' values are single points on that structure and on its crystal's. By our own marks, a film keeps its phase if at most a twentieth of its middle layers' bonds break, as few are new, and as vectors they lie within 0.35 Å of the crystal's on average. A bond that moves by over 1.2 Å counts as broken.", "known_errors": ["r²SCAN+rVV10's adsorption energies of water, with no vibrations, against 10 heats measured on oxides' powders: 39% off on average (our mark is 25%), and 10 are too large in size; the changes between them are 59% off (mark 50%), and 26 of 33 go the right way. This missed our marks.", "r²SCAN+rVV10's adsorption energies of water and ammonia, with no vibrations, against 6 from thermal desorption off single faces of TiO2 and MgO: 24% off on average (our mark is 25%), and 5 are too large in size; the changes between them are 40% off (mark 50%), and 6 of 6 go the right way. This met our marks.", "r²SCAN+rVV10's surface energies with water, against 7 measured on powders: 62% off on average (our mark is 25%), and 0 are too large in size; the changes between them are 92% off (mark 50%), and 13 of 17 go the right way. This missed our marks.", "The crystals' ionisation energies in HSE06, one-shot or self-consistent, against 9 from photoemission on oxides and GaN: 7% off on average (our mark is 10%), and 3 are too large in size; the changes between them are 71% off (mark 50%), and 24 of 27 go the right way. This missed our marks.", "A search with twice the effort, from another seed, found a lower form, by over 0.02 J/m², in 3 of 34 films with an ending or moved ions that keep their phase. The largest gain was 0.09 J/m², or 8% of their mean surface energy.", "The records give the forms so found, but a film with no such start may have missed as much.", "With hydrogen on the faces, the levels depend on which of several nearly tied arrangements is lowest. In 33 of our first 94 watered films with several forms, those within 0.1 eV of each other differed by over 0.5 eV in the vacuum's step, and by up to 1.9 eV, or 30% of an ionisation energy.", "In PBEsol, Quantum ESPRESSO's energies for each area differ from VASP's by 1.1% on average, in 82 of our bare films.", "On average over the 83 of our bare TiO2 films that had both, one-shot HSE06 differs from self-consistent HSE06 by 1.2% in the energy for each area, -0.04 eV (-0.4%) in the ionisation energy and +0.40 eV (+10.1%) in the gap.", "All these functionals put the anatase, brookite and α-PbO₂-type crystals under rutile, but calorimetry has the first two 27 and 7 meV per cation over it (Ranade et al., 2002), so comparisons of TiO2's phases are biased against rutile."], "thickness_at_the_crystal's_density_nm": 1.38, "r²SCAN+rVV10_phase": "Of the 72 bonds that its middle has as cut, it has broken 0, and it has made 0 new. As vectors they lie 0.08 Å from the crystal's. The coordination there is 5.9. So it keeps its phase.", "energies": {"about": "The film's energy over that of its crystal and the gases, for the area of its two faces, so it's their mean. The cell takes up 6 H2O, as free molecules at 0 K.", "surface_energy_J_per_m2": {"r²SCAN+rVV10": 0.047, "r²SCAN": -0.048, "PBEsol": -0.135, "LDA": -0.251, "one-shot HSE06": -0.012}, "the_compound's_usual_phase": "rutile (P4₂/mnm)", "the_film's_energy_over_that_phase's_crystal_and_the_gases_meV_per_cation": {"r²SCAN+rVV10": 13.3, "r²SCAN": -13.5, "PBEsol": -37.9, "LDA": -70.7, "one-shot HSE06": -3.4}, "coverage": "5.55 × (H2O taken up) per nm²", "energy_of_the_change_from_the_bare_film_eV": {"for": "each (H2O taken up)", "r²SCAN+rVV10": -1.257, "r²SCAN": -1.09, "PBEsol": -1.067, "LDA": -1.49, "one-shot HSE06": -0.86, "methods_agree_on_the_sign": "yes"}}, "r²SCAN+rVV10_stress": {"about": "The film's stress beyond its crystal's, as the mean of its two faces. It's positive where a face would shrink, and x is along the cell's first axis.", "surface_stress_N_per_m": {"xx": 1.34, "yy": -0.7, "xy": 0.01}}, "levels_eV": {"the_top's_vacuum_over_the_bottom's": {"r²SCAN+rVV10": 0.0, "r²SCAN": 0.0, "PBEsol": 0.0, "LDA": 0.0}, "about_the_edges": "Against the vacuum beside each face. The film's own edges are its last filled and first empty levels, wherever in the film they lie. The crystal's edges are those of the bulk, placed by the mean potential at the middle layers' cations, so they leave out surface states and confinement.", "the_film's_own_edges": {"r²SCAN+rVV10": {"top": {"ionisation_energy": 6.69, "electron_affinity": 4.17}, "bottom": {"ionisation_energy": 6.68, "electron_affinity": 4.16}, "gap": 2.52}, "one-shot HSE06": {"top": {"ionisation_energy": 7.38, "electron_affinity": 3.25}, "bottom": {"ionisation_energy": 7.38, "electron_affinity": 3.25}, "gap": 4.13}}, "the_crystal's_edges": {"r²SCAN+rVV10": {"top": {"ionisation_energy": 6.52, "electron_affinity": 4.31}, "bottom": {"ionisation_energy": 6.51, "electron_affinity": 4.31}, "gap": 2.2}, "one-shot HSE06": {"top": {"ionisation_energy": 7.2, "electron_affinity": 3.39}, "bottom": {"ionisation_energy": 7.2, "electron_affinity": 3.38}, "gap": 3.81}}, "change_in_the_crystal's_ionisation_energy_from_the_bare_film_as_the_faces'_mean": {"r²SCAN+rVV10": -1.16, "one-shot HSE06": -1.17, "methods_agree_on_the_sign": "yes"}}, "r²SCAN+rVV10_structure": {"about": "Coordinations are Hoppe's effective ones, with their weighted bond lengths. An anion's charge is Bader's, with its hydrogens'. A face's anions are those down to 1.2 Å under its outer layer of cations.", "space_group_within_0.05_A": "P1", "its_cut_leaves_two_like_faces": true, "the_crystal": {"coordination": 6.0, "bond_A": 1.954, "bader_charge_e": 2.37, "anions": ["16 O on 3 cations at 1.95 Å, -1.18 e"]}, "layers_of_cations_from_the_top": {"coordination": [5.1, 5.8, 5.9, 5.9, 5.8, 5.1], "bond_A": [1.923, 1.945, 1.95, 1.95, 1.945, 1.923], "bader_charge_e": [2.31, 2.36, 2.36, 2.36, 2.36, 2.31]}, "spacings_between_them_A": [2.261, 2.331, 2.273, 2.33, 2.261], "their_changes_from_the_crystal's_percent": [-1.4, 1.7, -0.8, 1.7, -1.4], "each_face's_anions_and_any_foreign_ones_inside": {"top": ["4 O on 2 cations at 1.87 Å, -1.13 e", "4 O on 3 cations at 1.98 Å, -1.20 e", "3 OH2 on 1 cation at 2.20 Å, +0.03 e"], "bottom": ["4 O on 2 cations at 1.87 Å, -1.13 e", "4 O on 3 cations at 1.98 Å, -1.20 e", "3 OH2 on 1 cation at 2.20 Å, +0.03 e"]}, "cell_A": [[5.901, 0.0, 0.0], [0.0, 9.168, 0.0], [0.0, 0.0, 30.1]], "fractional_positions": {"H": "0.1561 0.8670 0.7676; 0.5850 0.9410 0.7481; 0.1708 0.0047 0.7378; 0.3783 0.4876 0.7377; 0.8205 0.0038 0.7353; 0.1215 0.4923 0.7352; 0.9307 0.2537 0.2648; 0.6298 0.7426 0.2648; 0.5797 0.2545 0.2622; 0.3729 0.7373 0.2621; 0.1660 0.1908 0.2520; 0.5949 0.1170 0.2324", "O": "0.2487 0.9128 0.7450; 0.7420 0.9128 0.7427; 0.2466 0.4227 0.7398; 0.5077 0.1805 0.7214; 0.4986 0.6664 0.7205; 0.0044 0.6651 0.7205; 0.9998 0.1647 0.7202; 0.9951 0.3680 0.6641; 0.0001 0.8660 0.6634; 0.4988 0.8645 0.6627; 0.5063 0.3666 0.6624; 0.2523 0.1099 0.6443; 0.7507 0.6111 0.6435; 0.2508 0.6099 0.6435; 0.7498 0.1077 0.6430; 0.2498 0.4074 0.5859; 0.7515 0.9069 0.5856; 0.7518 0.4082 0.5854; 0.2500 0.9070 0.5854; 0.0007 0.1582 0.5678; 0.5011 0.1580 0.5676; 0.0014 0.6577 0.5675; 0.5002 0.6580 0.5673; 0.5008 0.8559 0.5089; 0.5004 0.3561 0.5087; 0.0011 0.3558 0.5087; 0.0007 0.8555 0.5087; 0.2508 0.1060 0.4914; 0.7509 0.1060 0.4914; 0.7505 0.6054 0.4912; 0.2510 0.6058 0.4910; 0.2515 0.9084 0.4327; 0.7504 0.9084 0.4326; 0.2508 0.4076 0.4323; 0.7511 0.4075 0.4322; 0.9997 0.6581 0.4147; 0.5017 0.1570 0.4145; 0.0005 0.1570 0.4143; 0.5018 0.6573 0.4142; 0.0016 0.3577 0.3570; 0.5005 0.8599 0.3565; 0.0009 0.8611 0.3565; 0.4994 0.3598 0.3556; 0.2452 0.6166 0.3377; 0.2526 0.1143 0.3372; 0.7513 0.1157 0.3365; 0.7562 0.6182 0.3360; 0.7517 0.4149 0.2798; 0.7468 0.9147 0.2795; 0.2526 0.9158 0.2794; 0.2436 0.4312 0.2786; 0.5050 0.6728 0.2601; 0.0091 0.1627 0.2574; 0.5021 0.1625 0.2550", "Ti": "0.7527 0.7406 0.6928; 0.2551 0.2483 0.6926; 0.2533 0.7462 0.6893; 0.7523 0.2407 0.6865; 0.9998 0.4992 0.6156; 0.0050 0.9957 0.6153; 0.4974 0.9949 0.6151; 0.5023 0.5001 0.6148; 0.7512 0.2485 0.5382; 0.2515 0.2500 0.5382; 0.7525 0.7488 0.5379; 0.2501 0.7463 0.5368; 0.5016 0.9981 0.4632; 0.0016 0.0004 0.4619; 0.0008 0.4967 0.4619; 0.5028 0.4985 0.4619; 0.2501 0.7493 0.3854; 0.7526 0.7501 0.3848; 0.2558 0.2459 0.3846; 0.7480 0.2446 0.3845; 0.9989 0.4913 0.3136; 0.4976 0.9954 0.3107; 0.4967 0.4989 0.3073; 0.9987 0.9900 0.3072"}}, "run_times": ["a crystal's r²SCAN+rVV10 relaxation in VASP, with steps from PET-MAD (6 atoms): 218 s on 8 vCPUs (AMD EPYC).", "a search of the faces with the learned potential PET-MAD, 5 runs (18 to 90 atoms): 155 to 1,251 s each on 16 vCPUs (AMD EPYC, Intel Xeon).", "a film's r²SCAN+rVV10 relaxation in VASP, with steps from PET-MAD (18 atoms): 491 s on 8 vCPUs (Intel Xeon).", "a film's r²SCAN+rVV10 relaxation in VASP, with steps from PET-MAD, 7 runs (90 atoms): 765 to 2,216 s each on 32 vCPUs (AMD EPYC, Intel Xeon).", "relaxations with the learned potential PET-MAD, 2 runs (90 atoms): 37 to 50 s each on 8 vCPUs (AMD EPYC).", "a film's single points in VASP, in r²SCAN+rVV10, r²SCAN, PBEsol and the LDA, with Bader's charges by critic2 (90 atoms): 1,985 s on 32 vCPUs (AMD EPYC).", "a film's one-shot HSE06 single point in VASP, after one in r²SCAN+rVV10 (90 atoms): 2,690 s on 32 vCPUs (AMD EPYC).", "a crystal's single points in VASP, in r²SCAN+rVV10, r²SCAN, PBEsol and the LDA, with Bader's charges by critic2, 3 runs (6 to 24 atoms): 78 to 435 s each on 8 vCPUs (AMD EPYC, Intel Xeon).", "a crystal's one-shot HSE06 single point in VASP, after one in r²SCAN+rVV10 (24 atoms): 330 s on 16 vCPUs (Intel Xeon).", "a crystal's one-shot HSE06 single point in VASP, after one in r²SCAN+rVV10, 2 runs (6 atoms): 182 to 351 s each on 8 vCPUs (AMD EPYC).", "a film's single points in VASP, in r²SCAN+rVV10, r²SCAN, PBEsol and the LDA, with Bader's charges by critic2 (18 atoms): 339 s on 8 vCPUs (AMD EPYC).", "a film's one-shot HSE06 single point in VASP, after one in r²SCAN+rVV10 (18 atoms): 301 s on 16 vCPUs (AMD EPYC).", "a film's HSE06 single point in VASP, after one in r²SCAN+rVV10 (18 atoms): 3,705 s on 32 vCPUs (AMD EPYC).", "a crystal's HSE06 single point in VASP, after one in r²SCAN+rVV10 (6 atoms): 1,736 s on 16 vCPUs (AMD EPYC).", "a molecule's r²SCAN+rVV10 relaxation in VASP, and its single points in the other functionals (3 atoms): 457 s on 16 vCPUs (AMD EPYC)."]}